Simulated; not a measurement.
{"formula": "C7H13N3O3", "space_group": "P2_1", "property": "Bader charges", "method": {"name": "r²SCAN+rVV10, with Bader's analysis of the density", "program": "our DFT code", "known_error": "In our tests on over 100 crystals, our DFT code's and VASP's mean charges of an element differed by 0.01 e in the median, and by about 0.3 e at most, in perchlorates, where our DFT code's match a calculation with all the electrons."}, "notes": ["Sites are numbered by element in the order of the structure's list, and are given only where an element's atoms differ by 0.05 e or more.", "A Bader charge is not an oxidation state: in a salt it's usually smaller, and in an alloy it also counts how the atoms share the space.", "Our own script averages the atoms' charges, and gives any maximum of the density on a bond between two like atoms of a non-metal or metalloid to those atoms.", "The remaining notes are on the crystal's structure and ground state.", "In a crystal of molecules, the gap in r²SCAN+rVV10 was typically 35 to 45% narrower than by G₀W₀ in our tests."], "values": {"mean_charges_e": {"C": 0.77, "H": 0.17, "O": -1.26, "N": -1.25}, "charges_of_unlike_sites_e": {"C1": 1.94, "C2": 0.32, "C3": 1.3, "C4": 0.32, "C5": 1.25, "C6": -0.03, "C7": 0.27, "H1": 0.07, "H2": 0.06, "H3": 0.08, "H4": 0.08, "H5": 0.05, "H6": 0.06, "H7": 0.52, "H8": 0.1, "H9": 0.51, "H10": 0.03, "H11": 0.04, "H12": 0.07, "H13": 0.51, "N1": -1.28, "N2": -1.29, "N3": -1.18}, "mean_basin_volumes_Å3": {"C": 8.1, "H": 5.5, "O": 16.7, "N": 12.0}}, "structure": {"cell": {"a": 7.976, "b": 6.527, "c": 8.411, "beta": 97.59}, "sites": [["C", "2a", 0.0519, 0, 0.2853], ["C", "2a", 0.0646, 0.5355, 0.4623], ["C", "2a", 0.137, 0.4557, 0.9672], ["C", "2a", 0.1748, 0.9467, 0.0428], ["C", "2a", 0.2548, 0.491, 0.7142], ["C", "2a", 0.2751, 0.4655, 0.88], ["C", "2a", 0.4424, 0.9949, 0.704], ["H", "2a", 0.0623, 0.0927, 0.5742], ["H", "2a", 0.0794, 0.3893, 0.403], ["H", "2a", 0.1323, 0.911, 0.9179], ["H", "2a", 0.1576, 0.643, 0.4278], ["H", "2a", 0.2466, 0.0892, 0.0516], ["H", "2a", 0.2538, 0.8238, 0.0992], ["H", "2a", 0.3187, 0.3633, 0.2463], ["H", "2a", 0.3375, -0.0103, 0.6071], ["H", "2a", 0.3897, 0.3868, 0.4432], ["H", "2a", 0.3991, 0.9516, 0.8167], ["H", "2a", 0.4018, 0.4535, 0.9431], ["H", "2a", 0.5056, 0.6495, 0.2865], ["H", "2a", 0.5296, 0.7015, 0.6632], ["O", "2a", 0.1461, 0.4362, 0.1162], ["O", "2a", 0.1963, 0.0161, 0.3568], ["O", "2a", 0.374, 0.4983, 0.6292], ["N", "2a", 0.0244, 0.9677, 0.1225], ["N", "2a", 0.0892, 0.5117, 0.6362], ["N", "2a", 0.4252, 0.35, 0.3322]], "relaxed_in": "r²SCAN+rVV10", "starting_structure": "a measured one from the Crystallography Open Database"}, "ground_state": {"method": "r²SCAN+rVV10", "program": "our DFT code", "energy_above_hull_meV_per_atom": 120, "magnetic_order": "none"}, "notes_on_the_results": {"notes": ["The remaining notes are on the crystal's structure and ground state.", "Its volume ends 7% smaller and its cell's b ends 6% shorter than in the measured structure from which it began. The calculation leaves out thermal and zero-point expansion."]}, "run_times": {"this_property": ["Our DFT code, r²SCAN+rVV10 single point with Bader charges (52 atoms, 90 k-points): 33 s on 16 vCPUs (AMD EPYC)."]}}